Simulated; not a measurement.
{"formula": "Sc8Se", "space_group": "P-62m", "property": "relaxed structure and formation energy", "method": {"name": "r²SCAN", "program": "dft", "known_error": "On alloys and other crystals with few anions or none in our tests, it missed measured formation enthalpies by 0.05 eV per atom and volumes by 1.5% on average. Its competing phases and elements may have used one too. Put on one zero, their energies agreed within 0.13 meV per atom in nine of ten, but about one magnetic run in fifty ended in another state."}, "notes": ["A learned potential took the relaxation's first steps, and DFT finished it. No distortion of lower symmetry was looked for, except any that an order of spins or orbitals brings, so the crystal may be unstable against one.", "The hull is built from a list of measured and predicted phases of these elements, in the same method. Most of those were relaxed by a learned potential and then loosely by DFT, which in a few left the potential's cell as it was.", "In our tests the cohesive energies of 22 transition metals missed by 0.4 eV per atom on average, and a compound carries its elements' errors in proportion.", "The states at the Fermi level are averaged over about 0.1 eV.", "A label such as Sc1 counts that element's sites, in the structure's order.", "The formation energy is relative to hcp Sc (ferromagnetic in r²SCAN, unlike the real metal; the moments lower it by about 40 meV per atom) and trigonal Se.", "Our list of phases has no other structure of this formula, so none was compared."], "values": {"formation_energy_eV_per_atom": -0.396, "energy_above_hull_meV_per_atom": 12, "cohesive_energy_eV_per_atom": 4.26, "band_gap_eV": 0.0, "states_at_fermi_level_per_eV_per_atom": 1.09, "unenhanced_sommerfeld_coefficient_mJ_per_K2_per_mol_of_atoms": 2.56, "density_g_per_cm3": 3.47, "volume_Å3_per_atom": 23.35, "magnetic_order": "none", "dimensions_of_bonding": 3, "is_polar": false, "nearest_neighbours_Å": {"Sc–Se": 2.8, "Sc–Sc": 3.1}, "neighbours": {"Sc1": "11 Sc (6 at 3.10, 3 at 3.11 and 2 at 3.51 Å)", "Sc2": "2 Se at 2.80 Å (78° apart) and 10 Sc at 3.11 to 3.51 Å", "Sc3": "12 Sc at 3.10 to 3.51 Å and 1 Se at 3.28 Å", "Se": "9 Sc (6 at 2.80 and 3 at 3.28 Å)"}, "lowest_mixture_of_other_formulas": [{"formula": "Sc", "share_of_atoms": 0.778}, {"formula": "ScSe", "space_group": "P6_3/mmc", "share_of_atoms": 0.222, "formation_energy_eV_per_atom": -1.836, "structure_is_by_analogy": true}], "energy_above_that_mixture_meV_per_atom": 12}, "structure": {"cell": {"a": 8.313, "c": 3.511}, "sites": [["Sc", "2c", "1/3", "2/3", 0], ["Sc", "3f", 0.2629, 0, 0], ["Sc", "3g", 0.6053, 0, 0.5], ["Se", "1b", 0, 0, 0.5]], "relaxed_in": "r²SCAN", "before_relaxation": {"source": "a guess, made by putting other elements into another crystal's structure, and relaxing or resizing it with learned potentials", "space_group": "P-62m", "cell": {"a": 8.351, "c": 3.47}, "sites": [["Sc", "2c", "1/3", "2/3", 0], ["Sc", "3f", 0.2647, 0, 0], ["Sc", "3g", 0.6116, 0, 0.5], ["Se", "1b", 0, 0, 0.5]]}}, "notes_on_the_results": {"notes": ["The ScSe in the mixture lies 33 meV per atom below a measured form, which is in space group Fm-3m (COD 1537916).", "The relaxed crystal is itself among the listed phases, one built by analogy with a form of Lu₈Te.", "No lower state came from starting with parallel or opposed spins. The first, coarse run had moments, which died in the relaxation."]}, "run_times": {"relaxation_and_ground_state": ["The learned potential PET-MAD, first guess at the structure, which DFT may not use (9 atoms): 17 s on 4 vCPUs (AMD EPYC).", "r²SCAN single point, 12 runs (9 atoms): from 13 s (300 k-points, light settings) to 32 s (275 k-points, spin-polarised, light settings) on 4 vCPUs, summing to 4.7 min.", "r²SCAN single point, 7 runs (spin-polarised, light settings): from 16 s (18 atoms, 150 k-points) to 1.7 min (18 atoms, 198 k-points) on 16 vCPUs (AMD EPYC), summing to 4.0 min.", "r²SCAN relaxation, 2 runs (9 atoms, 275 k-points, spin-polarised, 6 steps): 32 s each on 16 vCPUs (AMD EPYC).", "r²SCAN single point with band energies (9 atoms, 275 k-points, bands at 118 k-points): 13 s on 16 vCPUs (AMD EPYC).", "Together these used 1.7 vCPU-hours."]}}